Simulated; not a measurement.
{"formula": "C9H10N2OS", "space_group": "P2_1", "property": "refractive index and optical absorption", "method": {"name": "r²SCAN+rVV10 by independent particles, moved to HSE06's gap, without excitons, local fields, phonons or spin–orbit coupling", "program": "dft", "known_error": "In our tests on three crystals of molecules or rare-gas atoms the refractive index was 6 to 9% too high, partly because their relaxed cells are denser than the measured ones."}, "notes": ["Local fields, which are strong in a molecule or a molecular ion, would lower the index most along its bonds, and can halve the birefringence, though they hardly changed a carbonate's.", "The onsets rest on HSE06's gap, which is too narrow in such crystals, and leave out excitons, which lower a real edge and so take back much of that error, or reverse it. In our two tests, that gap lay 0.3 and 0.4 eV above the measured edge of absorption.", "The remaining notes are on the crystal's structure and ground state.", "In a crystal of molecules, the gap in r²SCAN+rVV10 was typically 35 to 45% narrower than by G₀W₀ in our tests."], "values": {"refractive_index_at_long_wavelengths": 1.79, "electronic_permittivity": 3.2, "refractive_index_at_589_nm": 1.84, "refractive_index_at_589_nm_by_polarisation": {"along b": 1.75, "at 29° from c": 1.84, "at 44° from a": 1.94}, "birefringence_at_long_wavelengths": 0.173, "birefringence_at_589_nm": 0.188, "abbe_number": 19, "onset_of_direct_absorption_at_1_per_μm_eV": 3.62, "onset_above_band_gap_eV": 0.02, "onset_of_direct_absorption_at_10_per_μm_eV": 4.1, "direct_absorption_at_589_nm_per_μm": 0, "efficiency_of_an_ideal_solar_cell_0.5_μm_thick_by_direct_absorption_percent": 0.8}, "structure": {"cell": {"a": 6.873, "b": 5.055, "c": 13.423, "beta": 104.83}, "sites": [["C", "2a", 0.0007, 0, 0.3019], ["C", "2a", 0.0085, 0.1596, 0.3863], ["C", "2a", 0.016, 0.6164, 0.1369], ["C", "2a", 0.1826, 0.9039, 0.2858], ["C", "2a", 0.1942, 0.2228, 0.4529], ["C", "2a", 0.1862, 0.7362, 0.1987], ["C", "2a", 0.3518, 0.4954, 0.0558], ["C", "2a", 0.3651, 0.1219, 0.4302], ["C", "2a", 0.4237, -0.0031, 0.7406], ["H", "2a", 0.129, 0.738, 0.5995], ["H", "2a", 0.1415, 0.4545, 0.7525], ["H", "2a", 0.2058, 0.3475, 0.5197], ["H", "2a", 0.2505, 0.6089, -0.0049], ["H", "2a", 0.287, 0.3076, 0.0705], ["H", "2a", 0.2899, 0.9729, 0.7693], ["H", "2a", 0.3929, 0.1077, 0.6688], ["H", "2a", 0.4965, 0.4651, 0.0382], ["H", "2a", 0.513, 0.1669, 0.4796], ["H", "2a", 0.4936, 0.8062, 0.7345], ["O", "2a", 0.4882, 0.435, 0.8478], ["N", "2a", 0.1281, 0.0131, 0.9129], ["N", "2a", 0.3624, 0.9659, 0.3496], ["S", "2a", 0.4079, 0.6929, 0.167]], "relaxed_in": "r²SCAN+rVV10", "starting_structure": "a measured one from the Crystallography Open Database"}, "ground_state": {"method": "r²SCAN+rVV10", "program": "dft", "energy_above_hull_meV_per_atom": 304, "magnetic_order": "none"}, "notes_on_the_results": {"notes": ["Every transition is moved up by 0.76 eV, which makes the least direct gap 3.60 eV, as in HSE06. That is also its band gap.", "The transition across r²SCAN+rVV10's least direct gap, at Γ, is weak: its Kane energy 2|p|²/m is 0.28 eV, as a mean over polarisations. The first transition at that point whose mean Kane energy is 1 eV or more lies 2.15 eV higher.", "Some polarisation reaches 1 per μm at 3.60 eV, and at 3.75 eV all of them do, a spread of 0.15 eV. The first polarisation lies at 37° from a and the last at 28° from a, 65° apart.", "Up to 11 eV, the mean ε₂, smoothed by 0.1 eV, has peaks of 3.0 at 4.7 eV, 3.8 at 6.6 eV, 2.1 at 7.8 eV and 1.7 at 8.6 eV."]}, "run_times": {"this_property": ["HSE06 single point with band energies (46 atoms, 24 k-points, bands at 6 k-points): 32 s on 16 vCPUs (AMD EPYC).", "r²SCAN+rVV10 single point with independent-particle optics (46 atoms, 48 k-points, 24-point k-mesh for the optics, 178 bands, k·p interpolation between the k-points): 29 s on 16 vCPUs (AMD EPYC).", "r²SCAN+rVV10 single point with independent-particle optics (46 atoms, 48 k-points, 1 k-point for the optics, 65 empty bands): 26 s on 16 vCPUs (AMD EPYC).", "Together these used 23 vCPU-minutes."]}}